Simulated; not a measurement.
{"material": "Si₀.₂₅Ge₀.₇₅/Si₀.₅₆₂₅Ge₀.₄₃₇₅ on Si₀.₇₅Ge₀.₂₅(001)", "family": "junctions of silicon, germanium and tin", "design": {"substrate": "Si0.75Ge0.25", "face": "001", "first": "Si0.25Ge0.75", "second": "Si0.5625Ge0.4375"}, "junction": "Si₀.₂₅Ge₀.₇₅/Si₀.₅₆₂₅Ge₀.₄₃₇₅ on Si₀.₇₅Ge₀.₂₅(001)", "substrate": "Si0.75Ge0.25", "face": "001", "method": "VASP. Each layer is strained to the substrate's lattice and relaxed in r²SCAN+rVV10. Its band edges are HSE06's, plus the shift that spin–orbit coupling gives the valence edge in r²SCAN. A superlattice of the two, relaxed in r²SCAN, lines them up. An alloy's conduction edge is the centre of its lowest unfolded valley. Its valence edge comes from the centre of its cell's three top levels, split again by the standard three-band formula, with its parents' calculated splitting under this strain and the cell's own strength of spin–orbit coupling.", "check_against_measurements": {"summary": "Against 19 measured junctions on (001), the barrier for holes missed by 0.10 eV on average, which passed narrowly. Most were measured by only one laboratory each, 17 have pure silicon as one side, and only three differ in tin, by up to 10%. The four barriers for electrons all join silicon to alloys with at most 35% germanium, so those in germanium-rich or tin alloys are unchecked, as are junctions of germanium with its tin alloys, the (110) face and the gaps.", "properties": {"barrier for holes": {"bar": "met", "least_change_taken_as_resolved": "0.2 eV"}, "barrier for electrons": {"bar": "missed, with only four measured junctions against the six needed, though those were 0.05 eV off on average", "least_change_taken_as_resolved": "0.2 eV"}}}, "limits": "The atoms are at rest and the interfaces abrupt. Each layer is taken as coherent and uniform, whether or not it could be grown so. This method's gaps are mostly too small, by up to about 0.3 eV in cubic III–V compounds, 0.5 in cubic II–VI ones and 0.9 in ZnO, so it can close a narrow gap that is really open. Against the centre of the top levels in cells of 256 atoms, in r²SCAN without spin–orbit coupling, an alloy's valence edge was mostly within 0.04 eV, but up to 0.12 too low in alloys of very unlike anions, whose highest, partly localised level lay up to 0.18 above it. The small cell also mixes the valleys, so the conduction edge can lie 0.3 eV above the cell's lowest level, and is then uncertain by about 0.1.", "definition": "A barrier is the step in energy that a carrier meets in passing from the first layer into the second, as the mean of the superlattice's two interfaces. For electrons it is the second layer's conduction edge less the first's, and for holes the first layer's valence edge less the second's.", "barriers_eV": {"HSE06": {"electrons": -0.124, "holes": 0.307}, "HSE06 with spin–orbit coupling": {"electrons": -0.124, "holes": 0.332}}, "alignment_as_calculated": "of type II, with electrons in the second layer and holes in the first, whose edges lie 0.60 eV apart, though its smaller barrier is near enough to zero for the method's error to change the type", "first_layer": {"material": "Si0.25Ge0.75", "cell": "one special quasirandom structure of 32 atoms", "unstrained_a_by_Vegards_law_A": 5.596, "mean_strain_in_plane_percent": -1.97, "strain_along_growth_axis_percent": 1.26, "mean_tensile_stress_in_plane_GPa": -3.1, "mean_bond_lengths_A": {"Ge–Ge": 2.42, "Si–Ge": 2.383, "Si–Si": 2.349}, "band_gap_eV": {"HSE06": 0.807, "HSE06 with spin–orbit coupling": 0.728}, "HSE06_valleys_above_conduction_edge_eV": {"Δ": [0.0, 0.0, 0.28], "X": [0.14, 0.14, 0.36], "L": [0.27, 0.29, 0.27, 0.29], "Γ": [1.05]}, "splitting_of_top_two_valence_bands_from_its_parents_under_this_strain_eV": 0.111, "small_cells_own_highest_level_above_the_valence_edge_eV": -0.003, "structure_before_relaxing": {"cell_A": [[7.758, 0.0, 0.0], [0.0, 7.758, 0.0], [0.0, 0.0, 11.403]], "symbols": ["Ge", "Ge", "Ge", "Ge", "Si", "Ge", "Ge", "Ge", "Ge", "Ge", "Ge", "Ge", "Si", "Si", "Ge", "Ge", "Ge", "Ge", "Ge", "Si", "Ge", "Ge", "Ge", "Ge", "Ge", "Ge", "Si", "Ge", "Si", "Ge", "Si", "Si"], "positions_A": [[0.0, 0.0, 0.713], [1.94, 0.0, 2.138], [1.94, 1.94, 3.563], [0.0, 1.94, 4.989], [0.0, 0.0, 6.414], [1.94, 0.0, 7.839], [1.94, 1.94, 9.265], [0.0, 1.94, 10.69], [0.0, 3.879, 0.713], [1.94, 3.879, 2.138], [1.94, 5.819, 3.563], [0.0, 5.819, 4.989], [0.0, 3.879, 6.414], [1.94, 3.879, 7.839], [1.94, 5.819, 9.265], [0.0, 5.819, 10.69], [3.879, 0.0, 0.713], [5.819, 0.0, 2.138], [5.819, 1.94, 3.563], [3.879, 1.94, 4.989], [3.879, 0.0, 6.414], [5.819, 0.0, 7.839], [5.819, 1.94, 9.265], [3.879, 1.94, 10.69], [3.879, 3.879, 0.713], [5.819, 3.879, 2.138], [5.819, 5.819, 3.563], [3.879, 5.819, 4.989], [3.879, 3.879, 6.414], [5.819, 3.879, 7.839], [5.819, 5.819, 9.265], [3.879, 5.819, 10.69]]}, "structure_after_relaxing": {"cell_A": [[7.758, 0.0, 0.0], [0.0, 7.758, 0.0], [0.0, 0.0, 11.332]], "symbols": ["Ge", "Ge", "Ge", "Ge", "Si", "Ge", "Ge", "Ge", "Ge", "Ge", "Ge", "Ge", "Si", "Si", "Ge", "Ge", "Ge", "Ge", "Ge", "Si", "Ge", "Ge", "Ge", "Ge", "Ge", "Ge", "Si", "Ge", "Si", "Ge", "Si", "Si"], "positions_A": [[-0.004, -0.004, 0.709], [1.948, -0.002, 2.13], [1.966, 1.944, 3.577], [-0.001, 1.943, 5.016], [-0.009, -0.013, 6.381], [1.921, -0.006, 7.763], [1.937, 1.97, 9.166], [0.0, 1.947, 10.617], [-0.008, 3.884, 0.714], [1.943, 3.883, 2.125], [1.935, 5.816, 3.558], [-0.024, 5.815, 4.986], [0.016, 3.891, 6.401], [1.946, 3.886, 7.743], [1.967, 5.789, 9.184], [-0.022, 5.812, 10.59], [3.884, -0.035, 0.681], [5.811, -0.025, 2.16], [5.793, 1.948, 3.582], [3.88, 1.969, 4.991], [3.886, 0.017, 6.351], [5.836, -0.029, 7.792], [5.821, 1.943, 9.189], [3.879, 1.943, 10.613], [3.888, 3.914, 0.687], [5.816, 3.905, 2.154], [5.823, 5.811, 3.564], [3.901, 5.788, 4.961], [3.862, 3.863, 6.375], [5.811, 3.906, 7.77], [5.794, 5.813, 9.205], [3.9, 5.815, 10.586]]}}, "second_layer": {"material": "Si0.5625Ge0.4375", "cell": "one special quasirandom structure of 32 atoms", "unstrained_a_by_Vegards_law_A": 5.527, "mean_strain_in_plane_percent": -0.74, "strain_along_growth_axis_percent": 0.35, "mean_tensile_stress_in_plane_GPa": -1.0, "mean_bond_lengths_A": {"Ge–Ge": 2.43, "Si–Ge": 2.389, "Si–Si": 2.351}, "band_gap_eV": {"HSE06": 0.99, "HSE06 with spin–orbit coupling": 0.936}, "HSE06_valleys_above_conduction_edge_eV": {"Δ": [0.0, 0.0, 0.08], "X": [0.13, 0.13, 0.19], "L": [0.58, 0.58, 0.59, 0.57], "Γ": [1.77]}, "splitting_of_top_two_valence_bands_from_its_parents_under_this_strain_eV": 0.054, "small_cells_own_highest_level_above_the_valence_edge_eV": 0.007, "structure_before_relaxing": {"cell_A": [[7.758, 0.0, 0.0], [0.0, 7.758, 0.0], [0.0, 0.0, 11.132]], "symbols": ["Si", "Si", "Ge", "Si", "Si", "Si", "Ge", "Si", "Ge", "Si", "Si", "Si", "Ge", "Ge", "Si", "Ge", "Si", "Si", "Si", "Si", "Si", "Ge", "Si", "Ge", "Ge", "Ge", "Si", "Ge", "Ge", "Ge", "Si", "Ge"], "positions_A": [[0.0, 0.0, 0.696], [1.94, 0.0, 2.087], [1.94, 1.94, 3.479], [0.0, 1.94, 4.87], [0.0, 0.0, 6.262], [1.94, 0.0, 7.653], [1.94, 1.94, 9.044], [0.0, 1.94, 10.436], [0.0, 3.879, 0.696], [1.94, 3.879, 2.087], [1.94, 5.819, 3.479], [0.0, 5.819, 4.87], [0.0, 3.879, 6.262], [1.94, 3.879, 7.653], [1.94, 5.819, 9.044], [0.0, 5.819, 10.436], [3.879, 0.0, 0.696], [5.819, 0.0, 2.087], [5.819, 1.94, 3.479], [3.879, 1.94, 4.87], [3.879, 0.0, 6.262], [5.819, 0.0, 7.653], [5.819, 1.94, 9.044], [3.879, 1.94, 10.436], [3.879, 3.879, 0.696], [5.819, 3.879, 2.087], [5.819, 5.819, 3.479], [3.879, 5.819, 4.87], [3.879, 3.879, 6.262], [5.819, 3.879, 7.653], [5.819, 5.819, 9.044], [3.879, 5.819, 10.436]]}, "structure_after_relaxing": {"cell_A": [[7.758, 0.0, 0.0], [0.0, 7.758, 0.0], [0.0, 0.0, 11.093]], "symbols": ["Si", "Si", "Ge", "Si", "Si", "Si", "Ge", "Si", "Ge", "Si", "Si", "Si", "Ge", "Ge", "Si", "Ge", "Si", "Si", "Si", "Si", "Si", "Ge", "Si", "Ge", "Ge", "Ge", "Si", "Ge", "Ge", "Ge", "Si", "Ge"], "positions_A": [[-0.007, 0.02, 0.717], [1.932, -0.016, 2.057], [1.94, 1.925, 3.466], [-0.016, 1.902, 4.849], [0.021, -0.007, 6.215], [1.933, -0.017, 7.583], [1.91, 1.894, 9.014], [-0.018, 1.903, 10.417], [0.021, 3.858, 0.691], [1.93, 3.896, 2.109], [1.911, 5.834, 3.439], [0.003, 5.856, 4.822], [-0.008, 3.886, 6.186], [1.932, 3.897, 7.637], [1.939, 5.863, 8.986], [0.003, 5.858, 10.386], [3.885, -0.008, 0.744], [5.826, 0.002, 2.085], [5.82, 1.894, 3.495], [3.896, 1.902, 4.85], [3.859, 0.02, 6.241], [5.826, 0.003, 7.61], [5.847, 1.922, 9.04], [3.898, 1.902, 10.418], [3.858, 3.888, 0.72], [5.827, 3.876, 2.142], [5.847, 5.862, 3.467], [3.876, 5.857, 4.821], [3.888, 3.857, 6.215], [5.828, 3.875, 7.667], [5.819, 5.835, 9.012], [3.876, 5.858, 10.387]]}}, "superlattice_before_relaxing": {"cell_A": [[7.758, 0.0, 0.0], [0.0, 7.758, 0.0], [0.0, 0.0, 33.638]], "symbols": ["Ge", "Ge", "Ge", "Ge", "Si", "Ge", "Ge", "Ge", "Ge", "Ge", "Ge", "Ge", "Si", "Si", "Ge", "Ge", "Ge", "Ge", "Ge", "Si", "Ge", "Ge", "Ge", "Ge", "Ge", "Ge", "Si", "Ge", "Si", "Ge", "Si", "Si", "Ge", "Ge", "Ge", "Ge", "Ge", "Ge", "Ge", "Ge", "Ge", "Ge", "Ge", "Si", "Ge", "Ge", "Si", "Ge", "Si", "Si", "Ge", "Si", "Si", "Si", "Ge", "Si", "Ge", "Si", "Si", "Si", "Ge", "Ge", "Si", "Ge", "Si", "Si", "Si", "Si", "Si", "Ge", "Si", "Ge", "Ge", "Ge", "Si", "Ge", "Ge", "Ge", "Si", "Ge", "Si", "Si", "Ge", "Si", "Ge", "Si", "Si", "Si", "Si", "Si", "Si", "Si", "Ge", "Ge", "Si", "Ge"], "positions_A": [[7.755, 7.755, 0.709], [1.948, 7.756, 2.13], [1.966, 1.944, 3.577], [7.758, 1.943, 5.016], [7.75, 7.746, 6.381], [1.921, 7.753, 7.763], [1.937, 1.97, 9.166], [0.0, 1.947, 10.617], [7.751, 3.884, 0.714], [1.943, 3.883, 2.125], [1.935, 5.816, 3.558], [7.735, 5.815, 4.986], [0.016, 3.891, 6.401], [1.946, 3.886, 7.743], [1.967, 5.789, 9.184], [7.737, 5.812, 10.59], [3.884, 7.724, 0.681], [5.811, 7.733, 2.16], [5.793, 1.948, 3.582], [3.88, 1.969, 4.991], [3.886, 0.017, 6.351], [5.836, 7.73, 7.792], [5.821, 1.943, 9.189], [3.879, 1.943, 10.613], [3.888, 3.914, 0.687], [5.816, 3.905, 2.154], [5.823, 5.811, 3.564], [3.901, 5.788, 4.961], [3.862, 3.863, 6.375], [5.811, 3.906, 7.77], [5.794, 5.813, 9.205], [3.9, 5.815, 10.586], [7.755, 7.755, 12.042], [1.948, 7.756, 13.463], [1.966, 1.944, 14.909], [7.758, 1.943, 16.348], [7.751, 3.884, 12.046], [1.943, 3.883, 13.457], [1.935, 5.816, 14.891], [7.735, 5.815, 16.318], [3.884, 7.724, 12.013], [5.811, 7.733, 13.492], [5.793, 1.948, 14.914], [3.88, 1.969, 16.323], [3.888, 3.914, 12.019], [5.816, 3.905, 13.486], [5.823, 5.811, 14.897], [3.901, 5.788, 16.294], [7.751, 0.02, 17.716], [1.932, 7.742, 19.056], [1.94, 1.925, 20.465], [7.743, 1.902, 21.848], [0.021, 7.751, 23.213], [1.933, 7.741, 24.582], [1.91, 1.894, 26.012], [7.741, 1.903, 27.415], [0.021, 3.858, 17.69], [1.93, 3.896, 19.108], [1.911, 5.834, 20.437], [0.003, 5.856, 21.821], [7.75, 3.886, 23.185], [1.932, 3.897, 24.636], [1.939, 5.863, 25.984], [0.003, 5.858, 27.385], [3.885, 7.751, 17.743], [5.826, 0.002, 19.083], [5.82, 1.894, 20.493], [3.896, 1.902, 21.849], [3.859, 0.02, 23.24], [5.826, 0.003, 24.609], [5.847, 1.922, 26.039], [3.898, 1.902, 27.416], [3.858, 3.888, 17.718], [5.827, 3.876, 19.141], [5.847, 5.862, 20.466], [3.876, 5.857, 21.82], [3.888, 3.857, 23.214], [5.828, 3.875, 24.666], [5.819, 5.835, 26.011], [3.876, 5.858, 27.386], [7.751, 0.02, 28.809], [1.932, 7.742, 30.149], [1.94, 1.925, 31.558], [7.743, 1.902, 32.941], [0.021, 3.858, 28.783], [1.93, 3.896, 30.201], [1.911, 5.834, 31.53], [0.003, 5.856, 32.913], [3.885, 7.751, 28.835], [5.826, 0.002, 30.176], [5.82, 1.894, 31.586], [3.896, 1.902, 32.942], [3.858, 3.888, 28.811], [5.827, 3.876, 30.234], [5.847, 5.862, 31.559], [3.876, 5.857, 32.913]]}, "superlattice_after_relaxing": {"cell_A": [[7.758, 0.0, 0.0], [0.0, 7.758, 0.0], [0.0, 0.0, 33.638]], "symbols": ["Ge", "Ge", "Ge", "Ge", "Si", "Ge", "Ge", "Ge", "Ge", "Ge", "Ge", "Ge", "Si", "Si", "Ge", "Ge", "Ge", "Ge", "Ge", "Si", "Ge", "Ge", "Ge", "Ge", "Ge", "Ge", "Si", "Ge", "Si", "Ge", "Si", "Si", "Ge", "Ge", "Ge", "Ge", "Ge", "Ge", "Ge", "Ge", "Ge", "Ge", "Ge", "Si", "Ge", "Ge", "Si", "Ge", "Si", "Si", "Ge", "Si", "Si", "Si", "Ge", "Si", "Ge", "Si", "Si", "Si", "Ge", "Ge", "Si", "Ge", "Si", "Si", "Si", "Si", "Si", "Ge", "Si", "Ge", "Ge", "Ge", "Si", "Ge", "Ge", "Ge", "Si", "Ge", "Si", "Si", "Ge", "Si", "Ge", "Si", "Si", "Si", "Si", "Si", "Si", "Si", "Ge", "Ge", "Si", "Ge"], "positions_A": [[7.753, 7.76, 0.696], [1.938, 7.773, 2.135], [1.953, 1.95, 3.587], [7.755, 1.946, 5.029], [7.75, 7.74, 6.378], [1.922, 7.75, 7.759], [1.936, 1.973, 9.159], [0.001, 1.953, 10.616], [7.749, 3.879, 0.657], [1.931, 3.866, 2.104], [1.933, 5.81, 3.534], [7.738, 5.811, 4.976], [0.017, 3.896, 6.401], [1.947, 3.886, 7.735], [1.968, 5.783, 9.18], [7.736, 5.804, 10.589], [3.885, 7.778, 0.71], [5.82, 7.735, 2.166], [5.806, 1.954, 3.581], [3.883, 1.972, 4.982], [3.887, 0.015, 6.34], [5.836, 7.725, 7.788], [5.822, 1.945, 9.183], [3.879, 1.946, 10.607], [3.889, 3.862, 0.683], [5.828, 3.904, 2.135], [5.825, 5.806, 3.554], [3.899, 5.782, 4.946], [3.862, 3.863, 6.367], [5.81, 3.908, 7.762], [5.794, 5.808, 9.203], [3.902, 5.808, 10.578], [7.755, 7.753, 12.031], [1.952, 7.749, 13.445], [1.98, 1.925, 14.902], [7.765, 1.908, 16.316], [7.751, 3.883, 12.066], [1.954, 3.887, 13.477], [1.941, 5.832, 14.907], [7.726, 5.85, 16.314], [3.884, 7.719, 11.995], [5.808, 7.732, 13.473], [5.781, 1.928, 14.918], [3.875, 1.91, 16.343], [3.889, 3.915, 12.022], [5.807, 3.904, 13.506], [5.817, 5.83, 14.897], [3.912, 5.85, 16.316], [7.752, 0.001, 17.736], [1.94, 7.737, 19.059], [1.94, 1.924, 20.466], [7.746, 1.901, 21.854], [0.021, 7.749, 23.215], [1.931, 7.74, 24.584], [1.907, 1.891, 26.015], [7.74, 1.901, 27.418], [0.015, 3.877, 17.728], [1.94, 3.902, 19.118], [1.922, 5.836, 20.446], [0.002, 5.858, 21.815], [7.75, 3.889, 23.185], [1.931, 3.898, 24.64], [1.938, 5.865, 25.987], [0.004, 5.863, 27.389], [3.887, 7.776, 17.727], [5.819, 0.012, 19.088], [5.82, 1.89, 20.512], [3.893, 1.9, 21.857], [3.858, 0.022, 23.248], [5.827, 0.004, 24.612], [5.847, 1.921, 26.043], [3.896, 1.9, 27.42], [3.865, 3.86, 17.719], [5.819, 3.866, 19.163], [5.837, 5.866, 20.467], [3.878, 5.86, 21.833], [3.888, 3.856, 23.22], [5.829, 3.876, 24.671], [5.819, 5.838, 26.016], [3.874, 5.863, 27.389], [7.751, 0.023, 28.817], [1.93, 7.746, 30.16], [1.94, 1.931, 31.569], [7.729, 1.927, 32.932], [0.023, 3.859, 28.777], [1.927, 3.896, 30.2], [1.905, 5.831, 31.53], [0.004, 5.834, 32.919], [3.884, 7.751, 28.845], [5.826, 0.001, 30.185], [5.818, 1.907, 31.574], [3.908, 1.93, 32.938], [3.853, 3.89, 28.809], [5.828, 3.88, 30.218], [5.851, 5.853, 31.56], [3.873, 5.83, 32.898]]}, "run_times": ["r²SCAN+rVV10 relaxation of a strained layer in VASP, 2 runs (32 atoms): 563 to 1,619 s each on 16 vCPUs (AMD EPYC).", "r²SCAN and HSE06 levels of a strained layer in VASP, 2 runs (32 atoms): 1,157 to 2,600 s each on 16 vCPUs (AMD EPYC, Intel Xeon).", "r²SCAN levels of a strained layer, without and with spin–orbit coupling, in VASP, 2 runs (32 atoms): 377 to 777 s each on 16 vCPUs (AMD EPYC, Intel Xeon).", "r²SCAN relaxation of the superlattice in VASP (96 atoms): 1,282 s on 60 vCPUs (AMD EPYC)."]}